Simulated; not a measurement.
{"formula": "ZrRh3B", "space_group": "Pm-3m", "property": "core-level shift in X-ray photoemission", "of": {"line": "Zr 3d", "reference": "zirconium, in space group 194"}, "method": {"name": "r²SCAN without spin–orbit coupling, with a core electron lifted to the Fermi level on one atom in a supercell of 40 atoms, and the valence electrons relaxed (ΔSCF). Our own script subtracts the reference crystal's result", "program": "VASP 6.6.1", "known_error": "In our tests on 43 lines of metals it missed the measured shifts by 0.3 eV on average, and Pd's and Pt's in intermetallics were about 0.6 too high."}, "notes": ["A positive shift is a higher binding energy than the reference's. The initial-state part is from the level's depth in the ground state, and the screening part is positive where the hole is screened less well than in the reference. Satellites, vibrations and surfaces are left out.", "The level's depth is from the crystal's own cell, and the screening part from two runs of the supercell with the same settings, with the hole and without. There the hole's atom is a species of its own, and the others may have softer PAW files.", "The reference was calculated at its measured structure."], "caution": "Some of these results are doubtful; see the notes after them.", "structure": {"cell": {"a": 4.11}, "sites": [["Zr", "1a", 0, 0, 0], ["Rh", "3c", 0, 0.5, 0.5], ["B", "1b", 0.5, 0.5, 0.5]], "relaxed_in": "r²SCAN", "starting_structure": "a calculated one from the Materials Project"}, "values": {"binding_energy_from_the_fermi_level_eV": 181.06, "binding_energy_shift_eV": 2.26, "initial_state_part_eV": 1.6, "screening_part_eV": 0.67, "counted_from": "the Fermi level", "reference_counted_from": "the Fermi level"}, "ground_state": {"method": "r²SCAN", "program": "our DFT code", "energy_above_hull_meV_per_atom": 36, "magnetic_order": "none"}, "notes_on_the_results": {"notes": ["The supercell has few carriers with which to screen the hole, and its Fermi level rises by 0.4 eV, so the energy may be too high by up to that much."]}, "run_times": {"this_property": ["VASP, r²SCAN ground state with its core levels, 2 runs: 20 s (5 atoms, 1,372 k-points) and 45 s (2 atoms, 5,733 k-points) on 16 vCPUs (AMD EPYC).", "VASP, r²SCAN ΔSCF core-level binding energy from a ground state and a core-hole run, 2 runs: 4.2 min (40 atoms, 54 k-points) and 9.2 min (36 atoms, 48 k-points) on 16 vCPUs.", "Together these used 3.8 vCPU-hours.", "Its runs, timed or not, include those on its reference."]}}